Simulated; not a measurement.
{"formula": "Na4ZnFeO6", "space_group": "C2", "property": "Mössbauer parameters", "of": {"nucleus": "57Fe"}, "method": {"name": "r²SCAN", "program": "dft", "known_error": ""}, "notes": ["The parameters are for atoms at rest. Velocities are for the γ ray of 14.41 keV. They are calculated without the U, on the structure and in the magnetic order that r²SCAN+U gave. The splitting has the sign of eQVzz, for the excited level's tabulated quadrupole moment Q of +160 mb (Stone, IAEA, INDC(NDS)-0833, 2021).", "The isomer shift is against α-iron, at room temperature, from the density at the nucleus by a straight line that is fitted to the measured shifts of 37 sites. It puts iron(III) oxides about 0.1 mm/s too high, and high-spin iron(II) salts as much too low. A negative field opposes the moment. The field isn't given as a value for a crystal with a gap, or with O, S, F, Cl or Br, since in high-spin iron(III) salts the functional gives only about 55% of the measured one, and in high-spin iron(II) salts the orbital and dipolar parts, which are left out, can cancel most of it.", "The gradients are those of the magnetic state, whose order, uneven filling of the orbitals or slight distortion can give a site a gradient or an asymmetry that the structure's symmetry forbids.", "Where the asymmetry is near 1, the signs and Vzz's axis say little.", "The remaining notes are on the crystal's structure and ground state.", "In our tests on oxides, the gap in r²SCAN with a U missed measured ones by 0.5 eV on average, and was about as often too wide as too narrow.", "r²SCAN+U can choose the wrong magnetic order, or give one to a crystal that really has none."], "caution": "The crystal's structure or ground state is in some doubt; see the notes after the results.", "values": {"sites": {"Fe": {"isomer_shift_mm_per_s": -0.23, "quadrupole_splitting_mm_per_s": 0.33, "Vzz_1e21_V_per_m2": 1.74, "asymmetry": 0.89, "Vzz_axis": "towards a neighbouring O", "contact_hyperfine_field_T": null, "spin_moment_in_atomic_sphere_μB": 2.39}}}, "structure": {"cell": {"a": 5.383, "b": 9.113, "c": 5.616, "beta": 110.14}, "sites": [["Na", "2a", 0, 0, 0], ["Na", "2a", 0, 0.318, 0], ["Na", "2a", 0, 0.659, 0], ["Na", "2b", 0, 0.1576, 0.5], ["Zn", "2b", 0, 0.8231, 0.5], ["Fe", "2b", 0, 0.4856, 0.5], ["O", "4c", 0.1909, 0.647, 0.7032], ["O", "4c", 0.229, 0.4746, 0.3057], ["O", "4c", 0.2278, 0.3528, 0.7118]], "relaxed_in": "r²SCAN+U (U = 2.5 eV on Fe)", "starting_structure": "a calculated one from the Open Quantum Materials Database"}, "ground_state": {"method": "r²SCAN+U", "program": "dft", "energy_above_hull_meV_per_atom": 52, "magnetic_order": "antiferromagnetic"}, "notes_on_the_results": {"notes": ["At Fe the calculation gives a contact hyperfine field of −13.4 T.", "By Löwdin's projections, Fe's d orbitals hold 5.91 electrons, and dxy + dx²−y² − (dxz + dyz)/2 − dz² is +0.02, with z along the axis of Vzz. These counts move charge from anions to cations, so they compare only between sites with like neighbours, and to about 0.03 electron. A positive imbalance makes Vzz more positive, but uneven p orbitals, which aren't counted, often outweigh it.", "The remaining notes are on the crystal's structure and ground state.", "In its magnetic order, a distortion strains the crystal by up to 0.4% and shifts atoms by up to 0.02 Å, which is averaged out in the structure that is given.", "The electrons with a U may settle in several states, and this is the lowest that a search found in this cell."]}, "run_times": {"this_property": ["r²SCAN single point, 3 runs (24 atoms, spin-polarised): from 39 s (40 k-points) to 5.8 min (168 k-points) on 16 vCPUs (Intel Xeon), summing to 9.5 min.", "r²SCAN single point with electric field gradients (24 atoms, 168 k-points, spin-polarised): 83 s on 16 vCPUs (Intel Xeon).", "Together these used 2.9 vCPU-hours."]}}